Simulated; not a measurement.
{"formula": "Ca2BiVO6", "space_group": "Cmc2_1", "property": "point defect", "of": {"defect": "Bi vacancy"}, "method": {"name": "HSE06 supercell at one k-point, with the atoms held where r²SCAN left them after a search in PBEsol, and corrected for its size", "program": "VASP 6.6.1, with our DFT code for the band gap and the permittivities, and pydefect 0.10.1 for the correction", "known_error": "This sort of defect wasn't checked systematically, but donors' levels deeper than 0.1 eV were 0.3 eV from measured ones on average, and anion vacancies' 0.5 eV; it binds localised holes less deeply than our study in r²SCAN, by up to 2 eV in the widest gaps."}, "notes": ["Charges from +3 to −3 were calculated, in a supercell of 80 atoms whose images lie 10.5 Å apart. There, at one mean-value k-point, away from Γ, VASP relaxed 46 defect structures with PBEsol, and then, with r²SCAN, the best at each charge that the defect held. A relaxation stops, often at its first step in the second functional, once it is predicted to gain under 4 meV more in the first or 8 meV in the second, and that gain is counted. One that runs out of steps may have up to 50 meV left. The size correction (after Kumagai and Oba) uses a static permittivity of 9.9 to 15.7 by axis.", "At a charge of −1 or above, the vacancy's holes can bond the anions around it in many ways. So further starting structures brought those anions together, or moved one towards the empty site. The most promising new structures, if any, were also relaxed in r²SCAN, and count where it finds them clearly lower. A still lower one isn't ruled out.", "Only the nearest neighbours are listed, so longer bonds may be left out."], "caution": "Some of these results are doubtful; see the notes after them.", "structure": {"cell": {"a": 8.877, "b": 11.937, "c": 5.545}, "sites": [["Ca", "8b", 0.1965, 0.1064, 0], ["Bi", "4a", 0, 0.4099, 0.0139], ["V", "4a", 0, 0.1836, 0.4523], ["O", "4a", 0, 0.0534, 0.3216], ["O", "4a", 0, 0.1825, 0.7621], ["O", "8b", 0.1525, 0.496, 0.7532], ["O", "8b", 0.1559, 0.2475, 0.3343]], "relaxed_in": "r²SCAN", "starting_structure": "a calculated one from the Materials Project"}, "values": {"host_band_gap_eV": 4.2, "stable_charges": null, "transition_levels": [{"charges": "+2/+1", "above_valence_band_eV": 0.44, "below_conduction_band_eV": 3.76}, {"charges": "+1/0", "above_valence_band_eV": 1.19, "below_conduction_band_eV": 3.01}, {"charges": "0/-1", "above_valence_band_eV": null, "below_conduction_band_eV": null}, {"charges": "-1/-2", "above_valence_band_eV": null, "below_conduction_band_eV": null}, {"charges": "-2/-3", "above_valence_band_eV": 1.85, "below_conduction_band_eV": 2.35}]}, "ground_state": {"method": "r²SCAN", "program": "our DFT code", "energy_above_hull_meV_per_atom": 0, "magnetic_order": "none"}, "notes_on_the_results": {"notes": ["VASP then ran HSE06 on eight of the defect's structures and on the perfect cell, with the atoms held. Those are the states that were stable in r²SCAN or might become so, and the hybrid hasn't tested any other charge. The valence-band top is the perfect cell's highest level, moved by r²SCAN's step from its k-point to the true top, and the gap of 4.2 eV is HSE06's by our DFT code. These values leave out spin–orbit coupling, which hardly changes the ground state's gap.", "The study in r²SCAN has these doubts. The closed shell at a charge of −1 came out unstable beside a stable open one, from whose structure it wasn't started. So a lower form or spin of it may have been missed, and its energy and levels aren't settled. By this method a hole also traps itself in the perfect crystal, by 0.37 eV, so no more than the rest of its depth binds it to the defect. The hybrid ran only on its structures, so a level beside a charge of −1 isn't settled here either.", "As the Fermi level rises through the gap, the defect's charge seems to go from +2 to +1, then 0, then −1, then −2, then −3. (+2/+1) lies 0.44 eV above the valence-band top and 3.76 eV below the conduction-band bottom. (+1/0) lies 1.19 eV above the valence-band top and 3.01 eV below the conduction-band bottom. (0/−1) isn't settled, and came out 1.68 eV above the valence-band top and 2.53 eV below the conduction-band bottom. (−1/−2) isn't settled, and came out 1.73 eV above the valence-band top and 2.47 eV below the conduction-band bottom. (−2/−3) lies 1.85 eV above the valence-band top and 2.35 eV below the conduction-band bottom.", "Counting from the valence-band top, the study from r²SCAN's energies, in the same gap, has (+2/+1) at 0.38 eV; (+1/0) at 1.01 eV; (0/−2) unsettled at 1.28 eV; (−2/−3) at 2.30 eV. That study's energy at a charge of −2 isn't plain r²SCAN's, whose self-interaction tends to spread a carrier. The trapped hole's energy is taken from its orbital, as calculated in the same structure without that carrier. Not all of that study's levels are settled.", "At a charge of −3, its 4 nearest O (at first 2.20 to 2.23 Å away) move about 0.25 Å outwards. At a charge of −2, with one unpaired electron and 81% of the atoms' spin on one O, its 4 nearest O (at first 2.20 to 2.23 Å away) move about 0.2 Å outwards. At a charge of −1, one O atom nearby moves 1.1 Å, and then has 1 O at 1.52 Å. At a charge of 0, with one unpaired electron and 94% of the atoms' spin on two O, one O atom nearby moves 1.0 Å, and then has 1 O at 1.34 Å, while one other O atom moves 0.6 Å. At a charge of +1, one O atom nearby moves 2.7 Å, into the empty site, and then has 1 O at 1.47 Å, while one other O atom moves 1.6 Å towards the site, and 3 atoms have between them formed 2 O–O bonds of 1.46 Å.", "At a charge of +2, HSE06 leaves a force of 1.3 eV/Å, net of any in the perfect cell, on an atom, so that state might gain up to some tenths of an eV by relaxing. With self-interaction taken out, the study in r²SCAN traps a hole 2.30 eV from the valence-band top, at a charge of −2. Methods can differ by half an eV or more on such a carrier, even on one structure.", "In the study in r²SCAN, the last hole at a charge of +2 is bound hardly more deeply, if at all, than one that traps itself in the perfect crystal, which gains 0.37 eV with its self-interaction avoided. So it may belong or pass to the host, and that charge may not be stable. In such a compound of Bi and V, HSE06's gap may be too wide as well as too narrow, and the levels' depths err with it.", "The remaining notes are on the crystal's structure and ground state.", "Without spin–orbit coupling, a wide gap in r²SCAN of an oxide of Bi is typically within about 10% of the measured edge of absorption."]}, "run_times": {"this_property": ["Our DFT code, r²SCAN single point (20 atoms, 36 k-points): 10 s on 4 vCPUs (AMD EPYC 9R45).", "Our DFT code, HSE06 single point with band energies (20 atoms, 36 k-points, bands at 4 k-points): 1.8 min on 16 vCPUs (AMD EPYC).", "Our DFT code, r²SCAN single point with band energies (20 atoms, 64 k-points, bands at 4 k-points): 21 s on 4 vCPUs (Intel Xeon 6975P-C).", "Our DFT code, r²SCAN DFPT Γ-point phonons, permittivity and Born charges with their ground state (20 atoms, 36 k-points, further k-points of its own for the field's response): 6 s on one H100 GPU.", "pydefect, finite-size charge corrections, 67 runs: 2 to 6 s each on 4 vCPUs, summing to 3.0 min.", "Its runs, timed or not, include those on the perfect crystal, and the semilocal search for the defect's structures."]}}